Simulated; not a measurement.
{"formula": "Hf2Zn3Ga3", "space_group": "Pmmm", "property": "electric field gradients and quadrupole couplings", "method": {"name": "r²SCAN", "program": "dft", "known_error": "In our tests on 74 crystals, 83 quadrupole couplings of various elements lay typically 10% from the measured ones, and within 25% four times in five, though small ones can be far off."}, "notes": ["The gradients are for atoms at rest. Vzz is the tensor's principal value of largest size. A coupling is the size of eQVzz/h, for the isotope's tabulated quadrupole moment Q (Stone, IAEA, INDC(NDS)-0833, 2021). A site's number counts its element's sites in the structure's order.", "Spin–orbit coupling is left out, which can move the gradients at and beside Hf. In our tests it moved some heavy elements' by next to nothing, and Bi's in Bi₂Se₃ by over half."], "caution": "Some of these results are doubtful; see the notes after them.", "structure": {"cell": {"a": 3.999, "b": 4.046, "c": 7.937}, "sites": [["Hf", "2q", 0, 0, 0.2535], ["Zn", "1e", 0, 0.5, 0], ["Zn", "2t", 0.5, 0.5, 0.2413], ["Ga", "1b", 0.5, 0, 0], ["Ga", "1d", 0.5, 0, 0.5], ["Ga", "1g", 0, 0.5, 0.5]], "relaxed_in": "r²SCAN", "starting_structure": "a calculated one from the Open Quantum Materials Database"}, "values": {"sites": {"Hf": {"Vzz_1e21_V_per_m2": 1.29, "asymmetry": 0.86, "isotope": "177Hf", "quadrupole_coupling_size_MHz": 105, "highest_NQR_line_MHz": 20.8}, "Zn1": {"Vzz_1e21_V_per_m2": 4.58, "asymmetry": 0.7, "isotope": "67Zn", "quadrupole_coupling_size_MHz": 13.5, "highest_NQR_line_MHz": 3.76}, "Zn2": {"Vzz_1e21_V_per_m2": 5.19, "asymmetry": 0.18, "isotope": "67Zn", "quadrupole_coupling_size_MHz": 15.3, "highest_NQR_line_MHz": 4.57}, "Ga1": {"Vzz_1e21_V_per_m2": 8.72, "asymmetry": 0.05, "Vzz_axis": "along b", "isotope": "69Ga", "quadrupole_coupling_size_MHz": 36.0, "highest_NQR_line_MHz": 18.0}, "Ga2": {"Vzz_1e21_V_per_m2": 10.4, "asymmetry": 0.29, "Vzz_axis": "along b", "isotope": "69Ga", "quadrupole_coupling_size_MHz": 43.2, "highest_NQR_line_MHz": 21.9}, "Ga3": {"Vzz_1e21_V_per_m2": 10.2, "asymmetry": 0.18, "Vzz_axis": "along a", "isotope": "69Ga", "quadrupole_coupling_size_MHz": 42.1, "highest_NQR_line_MHz": 21.1}}}, "ground_state": {"method": "r²SCAN", "program": "dft", "energy_above_hull_meV_per_atom": 0, "magnetic_order": "none"}, "notes_on_the_results": {"notes": ["By Löwdin's projections, Ga1's p orbital along the axis of Vzz holds 0.90 electrons, and the two across it 1.01 each on average; Ga2's p orbital along the axis of Vzz holds 0.67 electrons, and the two across it 0.89 each on average; Ga3's p orbital along the axis of Vzz holds 0.68 electrons, and the two across it 0.90 each on average. These counts move charge from anions to cations, so they compare only between sites with like neighbours, and to about 0.03 electron. In our tests such counts followed large changes of a gradient, but not always those of about 10%.", "At Hf, Zn1 and Zn2, a coarser mesh of k-points may change the gradient by up to a quarter, or by 0.04 × 10²¹ V/m² where it is small.", "Where the asymmetry is near 1, Vzz's sign and axis say little."]}, "run_times": {"this_property": ["r²SCAN single point with electric field gradients, 2 runs (8 atoms): 16 s (1,452 k-points) and 38 s (3,150 k-points) on 16 vCPUs (AMD EPYC).", "r²SCAN single point (8 atoms, 648 k-points): 33 s on 4 vCPUs (AMD EPYC).", "Together these used 17 vCPU-minutes."]}}